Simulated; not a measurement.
{"formula": "Fe3Ni12Rh", "space_group": "P4/mmm", "property": "magnetocrystalline anisotropy and orbital moments", "method": {"name": "r²SCAN with spin–orbit coupling, in the projected form, by second variation, summed by tetrahedra", "program": "dft", "known_error": "On 20 ferromagnetic metals in our tests, given their measured structures and orders, it had the measured easy direction for 16 and the anisotropy constant within a factor of two for 10, but another order can reverse its sign. r²SCAN has no unique form for spins that can tilt. On 60 random magnets with small cells, in the DFT code but with smearing, older PAW data and coarser k-meshes, the spin–orbit part in its multicollinear form, which we trust less, differed from the projected form's by a median of 21%, and had the other sign for 6. In the projected form, second variation came within 10% of self-consistent runs for 56 of the 58 of those that had both."}, "notes": ["The anisotropy is for 0 K, and includes the dipolar energy. We haven't tested the orbital moments against measurements.", "An element's sites are numbered as they come in the structure.", "The remaining notes are on the crystal's structure and ground state.", "r²SCAN puts the magnetic metals Cr, Fe and Co too low in energy beside many of their compounds, so one that has been made can seem unstable, most of all where that element is among its competing phases.", "r²SCAN can give a metal moments that are too large, or that the real one lacks, and can choose the wrong order."], "caution": "The crystal's structure or ground state is in some doubt; see the notes after the results.", "structure": {"cell": {"a": 3.534, "c": 14.137}, "sites": [["Fe", "1a", 0, 0, 0], ["Fe", "2g", 0, 0, 0.2471], ["Ni", "1c", 0.5, 0.5, 0], ["Ni", "1d", 0.5, 0.5, 0.5], ["Ni", "2h", 0.5, 0.5, 0.2473], ["Ni", "4i", 0, 0.5, 0.1236], ["Ni", "4i", 0, 0.5, 0.3704], ["Rh", "1b", 0, 0, 0.5]], "relaxed_in": "r²SCAN", "starting_structure": "a calculated one from the Alexandria database"}, "values": {"anisotropy_constant_MJ_per_m3": -1.47, "anisotropy_energy_meV_per_magnetic_atom": -0.11, "easy_plane_at_right_angles_to": "c", "direction_is_clear_of_the_k_point_error": true, "field_that_turns_it_out_of_the_plane_T": 2.9, "spin_magnetisation_T": 1.27, "orbital_moments_μB": {"spins along c": {"Fe1": 0.053, "Fe2": 0.051, "Ni1": 0.045, "Ni2": 0.054, "Ni3": 0.045, "Ni4": 0.045, "Ni5": 0.052, "Rh": 0.081}, "spins along a": {"Fe1": 0.053, "Fe2": 0.055, "Ni1": 0.043, "Ni2": 0.072, "Ni3": 0.049, "Ni4": 0.044, "Ni5": 0.047, "Rh": 0.095}}}, "ground_state": {"method": "r²SCAN", "program": "dft", "energy_above_hull_meV_per_atom": 15, "magnetic_order": "ferromagnetic"}, "notes_on_the_results": {"notes": ["Spin–orbit coupling is added to the collinear state by second variation. In r²SCAN the spin moments within atomic spheres are Fe1 3.20, Fe2 3.17, Ni1 0.79, Ni2 0.92, Ni3 0.83, Ni4 0.81, Ni5 0.86, Rh 0.82 μB. The magnetic atoms are taken to be those of Fe1, Fe2, Ni1, Ni2, Ni3, Ni4 and Ni5.", "The spins lie in the plane at right angles to c. Along c they cost 0.108 meV per magnetic atom more, so K = −1.47 MJ/m³, to within about 0.20 from the k-points and how they are summed.", "In meV per magnetic atom, the energy along a less that along c is made of −0.076 from spin–orbit coupling in second variation with smearing, −0.030 from removing the smearing and −0.002 from the dipolar fields between the atoms (without a sample's shape). Half the change in each element's spin–orbit energy is Fe −0.014, Ni +0.008, Rh −0.067. That splits what two elements cause together equally between them, and would add up to the first part if second order were exact.", "Orbital moments are means over a site's atoms, projected on orthogonalised (Löwdin) atomic orbitals, in second variation, and positive where parallel to the atom's spin.", "As a magnet it has no easy axis, and so no magnetic hardness.", "The dipolar part is summed over the spin density of the run without spin–orbit coupling. It leaves out each atom's field on itself, taking an atom to be all the points that lie nearest to it.", "In its projected form, r²SCAN sees the spin density only along the direction that is being tested, so a tilt of the spins away from that direction has no exchange field.", "The finest k-mesh has 9,801 points. The directions' energies are summed on it by tetrahedra, which have no smearing but converge more slowly with the k-mesh. The density, the spin and orbital moments and the elements' shares have a Gaussian smearing of 0.1 eV. The PAW data and the cutoff, of 561 eV, are the defaults of the DFT code.", "The remaining notes are on the crystal's structure and ground state.", "The ground state leaves out spin–orbit coupling, which is strong on Rh, and can change or remove the moments, and with them the order and any gap."]}, "run_times": {"this_property": ["r²SCAN single point (16 atoms, 363 k-points, spin-polarised): 34 s on 8 vCPUs (Intel Xeon).", "NumPy and SciPy, dipolar sum over the spin density: 7 s on 8 vCPUs (Intel Xeon).", "r²SCAN single point with force-theorem magnetic anisotropy, continued from the converged state, 2 runs (16 atoms, 363 k-points, spin-polarised): 8.6 min (2,904-point k-mesh for the non-self-consistent bands) and 15 min (9,801-point k-mesh for the non-self-consistent bands) on 8 vCPUs (Intel Xeon).", "Together these used 3.2 vCPU-hours."]}}